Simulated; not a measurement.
{"formula": "KYb3F10", "space_group": "Fm-3m", "property": "effective masses", "method": {"name": "r²SCAN without spin–orbit coupling or phonons, as the bare bands' conductivity masses, averaged over each edge's carriers at 300 K", "program": "The DFT code and BoltzTraP2 26.3.1"}, "notes": ["The distance to the next band is the least at one k-point, among the states within 0.1 eV of the edge.", "A density-of-states mass is that of one band with both spins which would hold as many carriers.", "Spin–orbit coupling on its heavy atoms can change the masses markedly.", "The moments are held in their order, which a real crystal may have lost at 300 K. Another order, even of nearly the same energy, can halve or double a heavy mass.", "Values are capped at 50 mₑ. A heavier mass is only rough, and the interpolation's noise can make it far too light.", "The remaining notes are on the crystal's structure and ground state.", "r²SCAN binds trivalent Yb too weakly, by about 0.6 eV for each Yb atom beyond its usual error, and divalent YbCl₂ by 0.4, in our tests against measurement. It also puts Yb's filled 4f levels too high, which narrows the gap of a compound of divalent Yb or closes it.", "Beside the open 4f shell of trivalent Ce, Eu or Yb, the gap in r²SCAN usually opens at the 4f levels, and was 4 to 8 times too narrow in our tests on five oxides.", "With spin–orbit coupling a gap in r²SCAN is usually too narrow, so it needn't be nearer the real one than the gap without.", "r²SCAN can choose the wrong magnetic order, or give one to a crystal that really has none."], "caution": "Some of these results are doubtful; see the notes after them.", "structure": {"cell": {"a": 11.385}, "sites": [["K", "8c", 0.25, 0.25, 0.25], ["Yb", "24e", 0.2597, 0, 0], ["F", "32f", 0.3877, 0.3877, 0.3877], ["F", "48h", 0, 0.1655, 0.1655]], "relaxed_in": "r²SCAN", "starting_structure": "a measured one from the Crystallography Open Database"}, "values": {"electron_mass_mₑ": "over 50", "electron_density_of_states_mass_mₑ": 33, "effective_density_of_conduction_states_at_300_K_per_cm3": 4.7e+21, "conduction_bottom_at": "Γ", "distance_to_the_next_conduction_band_of_its_spin_eV": 0.0, "distance_to_the_conduction_bottom_of_the_other_spin_eV": "over 5", "hole_mass_mₑ": "over 50", "hole_density_of_states_mass_mₑ": "over 50", "valence_top_at": "X", "distance_to_the_next_valence_band_of_its_spin_eV": 0.0, "distance_to_the_valence_top_of_the_other_spin_eV": 0.96}, "ground_state": {"method": "r²SCAN", "program": "dft", "energy_above_hull_meV_per_atom": 0, "magnetic_order": "ferromagnetic", "kind_of_order_is_decided_in_this_method": false}, "notes_on_the_results": {"notes": ["Electrons, whose edge lies at Γ: 520 mₑ in all directions. Their density-of-states mass, that of one band with both spins which would hold as many carriers as all their valleys do, is 32.7 mₑ. Two bands of one spin meet at the edge, to within 5 meV. The other spin's edge lies about 5.22 eV higher.", "The valence band comes within 0.02 eV of its top at Γ too.", "Holes, whose edge lies at X: 490 mₑ in all directions. Their band comes within 0.02 eV of that edge at Γ, where the gap counts as direct. Their density-of-states mass, that of one band with both spins which would hold as many carriers as all their valleys do, is 52 mₑ. At the edge's own wavevector, the next band of its spin lies 0.01 eV lower. Among the states within 0.1 eV of the edge, that vertical distance falls to zero. The other spin's edge lies about 0.96 eV lower.", "The gap of these bands, 1.18 eV, is well under HSE06's, 6.46, so their edges may be other states than the real ones, or have other shapes.", "The interpolation failed our checks on a uniform k-mesh of 125 points, so these masses are from one of 432, with any finer points near the band edges.", "The remaining notes are on the crystal's structure and ground state.", "The magnetic order is undecided, since the lowest states are too close to rank with confidence.", "The ground state's band edges weren't searched for again with spin–orbit coupling, so its gap with that may be too wide."], "on_the_method": {"known_error": "We have no test on magnets or on bands as narrow as its electrons' and holes', whose masses depend strongly on the functional, and whose real carriers often hop as small polarons."}}, "run_times": {"this_property": ["r²SCAN single point with band energies, 12 runs (28 atoms, 128 k-points, spin-polarised): from 12 s (bands at 10 k-points) to 72 s (bands at 160 k-points) on 16 vCPUs (AMD EPYC), summing to 9.8 min.", "BoltzTraP2, band interpolation and Boltzmann transport, 2 runs (28 atoms, 24 bands): 9 s (22 irreducible k-points) and 16 s (10 irreducible k-points) on 4 vCPUs (AMD EPYC).", "Together these used 2.7 vCPU-hours."]}}